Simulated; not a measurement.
{"formula": "Rb4Ce3BiS8", "space_group": "R-3m", "property": "relaxed structure and formation energy", "method": {"name": "r²SCAN+rVV10", "program": "dft"}, "notes": ["A learned potential took the relaxation's first steps, and DFT finished it. No distortion of lower symmetry was looked for, except any that an order of spins or orbitals brings, so the crystal may be unstable against one.", "The values with spin–orbit coupling rest on a further run, with no atom moved and the spins started along c. All the others leave it out. In our tests on four compounds of Pb, formation energies lay 0.12 eV per atom below measured enthalpies on average without the coupling, and 0.03 below with it.", "The hull is built from a list of measured and predicted phases of these elements, in the same method. Most of those were relaxed by a learned potential and then loosely by DFT, which in a few left the potential's cell as it was.", "Without spin–orbit coupling, which lowers free atoms of Tl, Pb, Bi and Po, the cohesive energy is too high.", "A label such as Rb1 counts that element's sites, in the structure's order.", "The formation energy is relative to bcc Rb, fcc Ce, rhombohedral Bi and orthorhombic S₈.", "Our list of phases has no other structure of this formula, so none was compared.", "r²SCAN leaves the 4f electron of trivalent Ce at the Fermi level, which can make an insulator a metal. A partly filled 4f shell has several states in r²SCAN, and a calculation can end in one that is up to 0.1 eV per atom above the lowest.", "Its two gaps alone don't show whether spin–orbit coupling has inverted the bands.", "With spin–orbit coupling a gap in r²SCAN+rVV10 is usually too narrow, unless the bands are inverted, so it needn't be nearer the real one than the gap without.", "r²SCAN+rVV10 can choose the wrong magnetic order, or give one to a crystal that really has none.", "The moment on Ce is the spin alone, without the orbital moment, which opposes the spin and is usually larger."], "caution": "Some of these results are doubtful; see the notes after them.", "structure": {"cell": {"a": 8.436, "c": 22.819}, "sites": [["Rb", "3a", 0, 0, 0], ["Rb", "9e", 0.5, 0, 0], ["Ce", "9d", 0.5, 0, 0.5], ["Bi", "3b", 0, 0, 0.5], ["S", "6c", 0, 0, 0.2331], ["S", "18h", 0.1677, 0.8323, 0.0997]], "relaxed_in": "r²SCAN+rVV10", "before_relaxation": {"source": "a calculated one from the Alexandria database", "space_group": "R-3m", "cell": {"a": 8.486, "c": 23.018}, "sites": [["Rb", "3a", 0, 0, 0], ["Rb", "9e", 0.5, 0, 0], ["Ce", "9d", 0.5, 0, 0.5], ["Bi", "3b", 0, 0, 0.5], ["S", "6c", 0, 0, 0.2318], ["S", "18h", 0.1662, 0.8338, 0.101]]}}, "values": {"formation_energy_eV_per_atom": -1.831, "energy_above_hull_meV_per_atom": 0, "cohesive_energy_eV_per_atom": 4.55, "band_gap_eV": 0.9, "density_g_per_cm3": 4.35, "volume_Å3_per_atom": 29.3, "magnetic_order": "ferrimagnetic", "kind_of_order_is_decided_in_this_method": false, "net_moment_μB_per_formula_unit": 1.0, "formation_energy_with_spin_orbit_eV_per_atom": -1.807, "band_gap_with_spin_orbit_eV": 0.59, "dimensions_of_bonding": 3, "is_polar": false, "nearest_neighbours_Å": {"Bi–S": 2.86, "Ce–S": 2.87, "Rb–S": 3.33}, "neighbours": {"Rb1": "6 S at 3.34 Å [RbS₆ octahedron, angles 79 to 101°]", "Rb2": "6 S (4 at 3.33 and 2 at 3.34 Å) [RbS₆ octahedron, angles 78 to 102°]", "Ce": "6 S (2 at 2.87 and 4 at 2.88 Å) [CeS₆ octahedron, angles 85 to 95°]", "Bi": "6 S at 2.86 Å [BiS₆ octahedron, angles 86 to 94°]", "S1": "3 Ce at 2.87 Å and 3 Rb at 3.34 Å", "S2": "1 Bi at 2.86 Å, 2 Ce at 2.88 Å and 3 Rb (2 at 3.33 and 1 at 3.34 Å)"}, "lowest_mixture_of_other_formulas": [{"formula": "RbCeS2", "space_group": "R-3m", "share_of_atoms": 0.625, "formation_energy_eV_per_atom": -2.128, "structure_is_from": "the Materials Project"}, {"formula": "Rb3CeBi2S6", "space_group": "C2/m", "share_of_atoms": 0.375, "formation_energy_eV_per_atom": -1.337, "structure_is_from": "Alexandria"}], "energy_above_that_mixture_meV_per_atom": 0}, "notes_on_the_results": {"notes": ["Through its 6 S, Ce shares edges with 4 Ce and 2 Bi. Through its 6 S, Bi shares edges with 6 Ce. That count leaves out Rb.", "The magnetic order is undecided, since the states that were compared may fill their orbitals differently.", "Whether the band gap is direct is left open, since the calculated cell is nearly 4 copies of a smaller one, whose bands it folds together.", "Beside the open 4f shell of trivalent Ce, the gap in r²SCAN+rVV10 usually opens at the 4f levels, and one of this size was typically a third of HSE06's in our tests."], "on_the_method": {"known_error": "On compounds with a large volume per atom in our tests, it missed measured formation enthalpies by 0.06 eV per atom and volumes by 1.7% on average. Its competing phases and elements may have used any of our builds. Put on one zero, their energies agreed within 0.13 meV per atom in nine of ten, but about one magnetic run in fifty ended in another state."}}, "run_times": {"relaxation_and_ground_state": ["The learned potential PET-MAD, first guess at the structure, which DFT may not use (16 atoms): 15 s on 4 vCPUs (AMD EPYC).", "r²SCAN+rVV10 single point (16 atoms, 25 k-points, spin-polarised): 3.9 min on 4 vCPUs (Intel Xeon).", "r²SCAN+rVV10 single point, 9 runs (spin-polarised): from 62 s (16 atoms, 50 k-points, light settings) to 22 min (32 atoms, 54 k-points) on 16 vCPUs, summing to 38 min.", "r²SCAN+rVV10 relaxation (16 atoms, 50 k-points, spin-polarised, 5 steps): 3.8 min on 16 vCPUs (Intel Xeon).", "r²SCAN+rVV10 single point (16 atoms, 50 k-points, light settings): 18 s on 4 vCPUs (Intel Xeon).", "r²SCAN+rVV10 single point with band energies, 4 runs (16 atoms, spin-polarised): from 97 s (3×3×3 k-mesh, bands at 14 k-points) to 2.8 min (108 k-points, bands at 27 k-points) on 16 vCPUs, summing to 9.2 min.", "r²SCAN+rVV10+SOC single point with band energies, 2 runs (16 atoms, 3×3×3 k-mesh): 8.0 min (bands at 14 k-points) and 18 min (with a search for the band edges over many further k-points) on 16 vCPUs (Intel Xeon).", "Together these used 21 vCPU-hours."]}}